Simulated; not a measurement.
{"subject": "A step of wet etching: the Si–Ge bond of Si(GeH₃)(OH)₂–GeH₃, attacked in water by HO₂⁻, as an oxidant, with 2 further water molecules", "context": "The cluster is a free molecule that stands for one site of SiGe, with no lattice to hold it. The etchant is met in the SC-1 clean. Clusters and etchants are crossed systematically, so this needn't be a workable etch, and one step's rate isn't a film's etch rate.", "cluster_smiles": "O[Si:1](O)([GeH3])[GeH3:2]", "etchant_smiles": "[O-:3][OH:4]", "numbered_atoms": "1 is the centre, 2 leaves it, and 3 or an atom like it attacks, and parts from 4. Protons on N, O, S and halogens are free to move, so the names are of the starting forms.", "total_charge": -1, "method": {"search": "A learned potential (OrbMol-v2), with a correction for the solvent that we fitted to DFT, searched at random for the complexes, intermediates and saddles, with protons passing directly or by way of the other molecules. It kept only paths on which the named etchant breaks the named bond, though a water may bind the centre too, and which leave the cluster's other bonds whole. So an attack by another of the molecules, on another bond or on a capping group may be faster. Most of that search ran on a quicker network that we taught to copy the potential, which then refined the lowest. All structures are closed shells, so no path by way of radicals, or of the solid's own electrons and holes, was searched.", "structures_and_vibrations": "B3LYP-D4 in PySCF, in a C-PCM continuum of water with SMD's radii (but at least 2 Å for metals), then converged the lowest candidates, followed each saddle downhill to both its ends by relaxations in short steps, and gave the vibrations, by differences of its forces. Its basis is def2-SVP on H to F, and def2-TZVP on heavier atoms without the main groups' f functions, with diffuse functions on N, chalcogens and halogens. Every structure, vibration and energy here is from DFT or beyond. ", "energies": "Final energies are single points by PySCF, in the def2-TZVPD basis with density fitting, in SMD's continuum of water at 25 °C, with SMD18's radii for Br and I and at least 2 Å for each metal. Elements past Kr have def2's scalar-relativistic core potentials, and there is no other relativity, no spin–orbit coupling and no counterpoise correction. The second continuum is C-PCM, with 1.2 times the van der Waals radii (1.32 Å for H, and at least 2.4 Å for metals) and no surface tensions. The values in a vacuum are on the same structures. There most ions with two or more negative charges don't bind their last electrons, which only the basis holds in. CCSD(T) is a composite estimate of its basis limit in a vacuum, with ωB97M-V's solvation energy added: Hartree–Fock in quadruple zeta, MP2's correlation extrapolated from triple and quadruple zeta (both by PySCF), and Psi4's DLPNO-CCSD(T) less its local MP2 in triple zeta, with its normal cut-offs, but for a tight one on pairs and looser ones on triples. The bases are jun-cc-pV(n+d)Z for H, B to F and Al to Cl, cc-pwCVnZ for the d block, and aug-cc-pwCVnZ less its highest diffuse shell for the heavier p block, with core potentials from Cu on. The d block's outer cores and the heavier p block's d shells are correlated, and other cores are frozen. On 14 small reactions of ours, the local approximation was 0.014 eV (0.6% of their mean size) from canonical CCSD(T) on average, and at most 0.04 eV (3%), and bound every complex a little too weakly.", "charges_and_bond_orders": "Charges, Wiberg's bond orders (both in intrinsic atomic orbitals) and frontier levels are ωB97M-V's in SMD. Atoms are numbered by their lines in that point's own structure, and angles are in degrees.", "free_energies": "A free energy adds to each method's energy the zero-point and thermal terms of a rigid rotor and harmonic oscillator, with Grimme's free-rotor entropy for soft modes, at 1 mol/L. Each state is the lowest arrangement that was found for it, with no symmetry number or entropy of conformers, so values are for one bond. Changes of conformer and of hydrogen bonds, the moves of protons away from an intermediate's centre or within the reactants' and products' complexes, and a metal's uptake of water are all taken to be fast.", "barriers_and_rates": "The barrier is the largest rise in free energy along the path, from the separate reactants, their complex, or any intermediate that is reached before that rise's top. B3LYP-D4, with estimated thermal terms, judges which minima off the path are so reached. But where such a minimum seemed deep enough to raise the barrier, and its way in lay within about 30 kJ/mol of that top, ωB97M-V at 25 °C settles it for all methods. Every method's barrier is along the path that is lowest by ωB97M-V, which needn't be its own lowest. Rates are Eyring's, with no tunnelling or recrossing. The continuum is that of pure water at 25 °C at every temperature, which is a rough stand-in for a hot or concentrated bath, and its own entropy is counted in the energy. Bringing molecules together costs a gas's entropy here, so a barrier from the separate reactants probably grows too fast with temperature, by roughly 15 kJ/mol in 100 K, and these rates give no reliable activation energy."}, "known_errors": "These calculations missed their check against measurements, in every method. On 31 measured rates of molecules in water, ωB97M-V's barriers are 13 kJ/mol (17%) off on average, which is over a hundredfold in rate. It orders 49 of 53 clearly different pairs of molecules' rates rightly, but its differences are about as far off as the measured ones are large. Against 19 etch rates of Si, Ge and their compounds, each taken as one site's barrier, it's 27 kJ/mol (30%) off, and orders only 16 of 21 clear pairs rightly, so it doesn't predict selectivities. Its 22 activation energies are 30 kJ/mol (51%) too low on average. No molecule tested an oxidation, fluoride's attack on Si, or any bond of Si or Ge but Si–O, and nothing tested HfO₂, ZrO₂, a low-k film or any III–V compound but AlN. For bonds of Ge, ωB97M-V rightly makes SiGe slower than Si in TMAH, but with a barrier 40 kJ/mol (46%) too high. That of Ge in H₂O₂ is 57 (83%) too high, which wrongly makes it slower than Si there, though it really etches far faster. In our oxidations by peroxides, ωB97M-V is on average 14 kJ/mol (about 12% of the barrier) above CCSD(T) at 100 highest saddles whose O–O is over 1.7 Å, by up to 49, but on average level with it at 292 shorter ones. So a barrier with a long O–O is probably too high, and its choice between two mechanisms with unlike O–O lengths is unreliable. The products' complex is the lowest oxidised form that was found, which may lie further steps beyond the last saddle. In our own tests, three new searches in place of the one, with an earlier and less thorough way of following them up, moved 102 barriers by 4 kJ/mol (6%) on average, 13 of them by over 10, and by at most 26. Converging and vibrating the structures again in a triple-zeta basis on every atom moved 21 smaller cases' barriers by 1.2 kJ/mol (1.4%) on average, and by at most 4. The forces leave out the grid's response. Adding it, on a finer grid, moved 34 structures' free energies by 0.3 kJ/mol on average (0.4% of a typical barrier), and by at most 3.", "separate_reactants": {"about": "The zero of every level is the cluster alone at 1 mol/L, and the etchant together with its waters at 1 mol/L, each in the continuum.", "cluster": {"centre": "Si2", "centre's_charge": 1.14, "centre's_neighbours": [{"atoms": "Si2–Ge5", "group": "GeH₃, which leaves", "length_ang": 2.399, "bond_order": 0.91, "charge": 0.15}, {"atoms": "Si2–O1", "group": "OH", "length_ang": 1.664, "bond_order": 0.75, "charge": -0.91, "hydrogen_bonds_accepted": 0, "angle_from_the_leaving_atom": 110}, {"atoms": "Si2–O3", "group": "OH", "length_ang": 1.664, "bond_order": 0.75, "charge": -0.91, "hydrogen_bonds_accepted": 0, "angle_from_the_leaving_atom": 110}, {"atoms": "Si2–Ge4", "group": "GeH₃", "length_ang": 2.386, "bond_order": 0.94, "charge": 0.19, "angle_from_the_leaving_atom": 115}], "highest_filled_eV": -9.09, "lowest_empty_eV": 0.843}, "etchant_with_its_waters": {"molecules": "HO₂⁻ + 2 H₂O", "highest_filled_eV": -8.698}}, "mechanism": "oxidation in several steps", "lowest_path_found": [{"point": "the reactants' complex", "molecules": "Ge₂SiH₇O₂⁻ + H₂O₂ + 2 H₂O", "free_energy_at_25_C_kJ_per_mol": {"ωB97M-V": -4.8, "PBE0-D3(BJ)": -10.0, "r²SCAN-D4": -15.9, "LC-ωPBE-D3(BJ)": 0.3, "ωB97M-V in C-PCM": -17.8}, "energy_without_thermal_terms_by_ωB97M-V_kJ_per_mol": -79.5, "centre": "Si2", "centre's_charge": 1.18, "centre's_neighbours": [{"atoms": "Si2–Ge5", "group": "GeH₃, which leaves", "length_ang": 2.416, "bond_order": 0.85, "charge": 0.08}, {"atoms": "Si2–O1", "group": "O", "length_ang": 1.605, "bond_order": 0.95, "charge": -1.07, "hydrogen_bonds_accepted": 2, "angle_from_the_leaving_atom": 111}, {"atoms": "Si2–O3", "group": "OH", "length_ang": 1.677, "bond_order": 0.71, "charge": -0.94, "hydrogen_bonds_accepted": 0, "angle_from_the_leaving_atom": 107}, {"atoms": "Si2–Ge4", "group": "GeH₃", "length_ang": 2.405, "bond_order": 0.88, "charge": 0.13, "angle_from_the_leaving_atom": 109}]}, {"point": "held point 1", "what": "No lower saddle was found for this part, in which Si2–O6 forms. In its place this is the structure relaxed with Si2–O6 held apart, from which DFT falls to the bonded side when it's let go.", "force_left_on_that_bond_eV_per_ang": 0.03, "free_energy_at_25_C_kJ_per_mol": {"ωB97M-V": 24.9, "PBE0-D3(BJ)": 25.9, "r²SCAN-D4": 21.1, "LC-ωPBE-D3(BJ)": 29.3, "ωB97M-V in C-PCM": 25.0}, "energy_without_thermal_terms_by_ωB97M-V_kJ_per_mol": -40.4, "centre": "Si2", "centre's_charge": 1.17, "centre's_neighbours": [{"atoms": "Si2–Ge5", "group": "GeH₃, which leaves", "length_ang": 2.408, "bond_order": 0.9, "charge": 0.13}, {"atoms": "Si2–O1", "group": "OH", "length_ang": 1.652, "bond_order": 0.75, "charge": -0.94, "hydrogen_bonds_accepted": 0, "angle_from_the_leaving_atom": 110}, {"atoms": "Si2–O3", "group": "OH", "length_ang": 1.665, "bond_order": 0.75, "charge": -0.91, "hydrogen_bonds_accepted": 0, "angle_from_the_leaving_atom": 111}, {"atoms": "Si2–Ge4", "group": "GeH₃", "length_ang": 2.397, "bond_order": 0.91, "charge": 0.16, "angle_from_the_leaving_atom": 113}, {"atoms": "Si2–O6", "group": "O(O)", "length_ang": 3.369, "bond_order": 0, "charge": -0.6, "hydrogen_bonds_accepted": 2, "angle_from_the_leaving_atom": 75}]}, {"point": "intermediate 1", "what": "an adduct", "molecules": "Ge₂SiH₉O₄⁻ + 2 H₂O", "free_energy_at_25_C_kJ_per_mol": {"ωB97M-V": -6.4, "PBE0-D3(BJ)": -2.1, "r²SCAN-D4": -16.9, "LC-ωPBE-D3(BJ)": 11.3, "ωB97M-V in C-PCM": -22.5}, "energy_without_thermal_terms_by_ωB97M-V_kJ_per_mol": -80.4, "centre": "Si2", "centre's_charge": 1.3, "centre's_neighbours": [{"atoms": "Si2–Ge5", "group": "GeH₃, which leaves", "length_ang": 2.528, "bond_order": 0.71, "charge": -0.01}, {"atoms": "Si2–O1", "group": "OH", "length_ang": 1.701, "bond_order": 0.66, "charge": -0.88, "hydrogen_bonds_accepted": 1, "angle_from_the_leaving_atom": 95}, {"atoms": "Si2–O3", "group": "OH", "length_ang": 1.689, "bond_order": 0.7, "charge": -0.92, "hydrogen_bonds_accepted": 0, "angle_from_the_leaving_atom": 88}, {"atoms": "Si2–Ge4", "group": "GeH₃", "length_ang": 2.44, "bond_order": 0.8, "charge": 0.09, "angle_from_the_leaving_atom": 91}, {"atoms": "Si2–O6", "group": "O(O)", "length_ang": 1.804, "bond_order": 0.5, "charge": -0.55, "hydrogen_bonds_accepted": 1, "angle_from_the_leaving_atom": 172}]}, {"point": "saddle 1", "what": "Between the two ends of its descents, Ge5–O7 forms, Si2–Ge5 breaks, O6–O7 breaks and H11 moves from O3 to O6.", "unstable_mode_per_cm": "342i", "that_mode_mostly_changes": ["O6–O7", "Ge5–O7"], "free_energy_at_25_C_kJ_per_mol": {"ωB97M-V": 14.5, "PBE0-D3(BJ)": 7.0, "r²SCAN-D4": -20.7, "LC-ωPBE-D3(BJ)": 40.8, "ωB97M-V in C-PCM": -4.3}, "energy_without_thermal_terms_by_ωB97M-V_kJ_per_mol": -53.5, "centre": "Si2", "centre's_charge": 1.35, "centre's_neighbours": [{"atoms": "Si2–Ge5", "group": "GeH₃, which leaves", "length_ang": 2.609, "bond_order": 0.57, "charge": 0.01}, {"atoms": "Si2–O1", "group": "OH", "length_ang": 1.702, "bond_order": 0.65, "charge": -0.88, "hydrogen_bonds_accepted": 1, "angle_from_the_leaving_atom": 94}, {"atoms": "Si2–O3", "group": "OH", "length_ang": 1.706, "bond_order": 0.63, "charge": -0.96, "hydrogen_bonds_accepted": 0, "angle_from_the_leaving_atom": 167}, {"atoms": "Si2–Ge4", "group": "GeH₃", "length_ang": 2.416, "bond_order": 0.83, "charge": 0.09, "angle_from_the_leaving_atom": 91}, {"atoms": "Si2–O7", "group": "O(O)", "length_ang": 1.72, "bond_order": 0.66, "charge": -0.57, "hydrogen_bonds_accepted": 0, "angle_from_the_leaving_atom": 71}], "other_changing_bonds": [{"atoms": "Ge5–O7", "length_ang": 2.605, "bond_order": 0.14}, {"atoms": "O6–O7", "length_ang": 1.596, "bond_order": 0.84}]}, {"point": "the products' complex", "molecules": "Ge₂SiH₇O₃⁻ + 3 H₂O", "free_energy_at_25_C_kJ_per_mol": {"ωB97M-V": -472.8, "PBE0-D3(BJ)": -455.7, "r²SCAN-D4": -469.6, "LC-ωPBE-D3(BJ)": -463.7, "ωB97M-V in C-PCM": -480.2}, "energy_without_thermal_terms_by_ωB97M-V_kJ_per_mol": -542.2, "centre": "Si2", "centre's_charge": 1.57, "centre's_neighbours": [{"atoms": "Si2–Ge5", "group": "GeH₃(O), which leaves", "length_ang": 3.159, "bond_order": 0, "charge": 0.82}, {"atoms": "Si2–O1", "group": "O", "length_ang": 1.594, "bond_order": 0.94, "charge": -1.09, "hydrogen_bonds_accepted": 2}, {"atoms": "Si2–O3", "group": "OH", "length_ang": 1.662, "bond_order": 0.72, "charge": -0.94, "hydrogen_bonds_accepted": 0}, {"atoms": "Si2–Ge4", "group": "GeH₃", "length_ang": 2.402, "bond_order": 0.81, "charge": 0.04}, {"atoms": "Si2–O7", "group": "O(Ge)", "length_ang": 1.65, "bond_order": 0.73, "charge": -0.99, "hydrogen_bonds_accepted": 0}]}], "barrier": {"at_25_C_kJ_per_mol": {"ωB97M-V": 29.7, "PBE0-D3(BJ)": 35.9, "r²SCAN-D4": 37.0, "LC-ωPBE-D3(BJ)": 40.8, "ωB97M-V in C-PCM": 42.8}, "range_over_the_methods_kJ_per_mol": 13.1, "that_range_as_percent_of_ωB97M-V's_barrier": 44, "by_ωB97M-V_it_runs": "from the reactants' complex to held point 1", "its_parts_by_ωB97M-V_kJ_per_mol": {"energy_in_a_vacuum": 83.2, "the_continuum": -44.0, "zero_point_energy": -7.2, "thermal_enthalpy": 1.6, "minus_T_times_entropy": -3.8}, "the_same_rise_by_the_structures'_B3LYP-D4_kJ_per_mol": 36.4}, "rates": [{"celsius": 25, "barrier_by_ωB97M-V_kJ_per_mol": 29.7, "log10_of_the_rate_per_second_with_1_mol_per_L_of_etchant": {"ωB97M-V": 7.6, "PBE0-D3(BJ)": 6.5, "r²SCAN-D4": 6.3, "LC-ωPBE-D3(BJ)": 5.6, "ωB97M-V in C-PCM": 5.3}, "log10_of_the_dilute_rate_constant_from_the_separate_reactants_by_ωB97M-V_L_per_mol_s": 8.4}, {"celsius": 80, "barrier_by_ωB97M-V_kJ_per_mol": 35.4, "log10_of_the_rate_per_second_with_1_mol_per_L_of_etchant": {"ωB97M-V": 7.6, "PBE0-D3(BJ)": 7.5, "r²SCAN-D4": 7.5, "LC-ωPBE-D3(BJ)": 5.2, "ωB97M-V in C-PCM": 6.6}}], "net_reaction": {"about": "That bond's reaction with the neutral reagent, between separate molecules in the continuum with no explicit water, each at 1 mol/L but for water, which is pure. The path's own products may differ from these, as by taking up water. Against eight measured equilibria, ωB97M-V's net reactions are 28 kJ/mol (109%) too favourable for the four in which HF replaces a borate's OH, and 6 (47%) off on average for the rest.", "smiles": "OO + O[Si](O)([GeH3])[GeH3] >> O + O[Si](O)([GeH3])[O][GeH3]", "free_energy_at_25_C_kJ_per_mol": {"ωB97M-V": -470.1, "PBE0-D3(BJ)": -449.2, "r²SCAN-D4": -461.9, "LC-ωPBE-D3(BJ)": -463.4, "CCSD(T)": -476.9, "ωB97M-V in C-PCM": -467.3}, "energy_without_thermal_terms_by_ωB97M-V_kJ_per_mol": -485.3}, "other_saddles_or_held_points": {"about": "These are the structures' own B3LYP-D4 energies, with no thermal terms, above the reactants' complex. None is on the paths above.", "list": [{"between": ["an intermediate with the bond broken and a new group on the centre", "an adduct"], "is_a_saddle": true, "energy_kJ_per_mol": 41.4, "changing_bonds_ang": ["Si–Ge 2.99"]}, {"between": ["the products' complex", "an intermediate with the bond broken and a new group on the centre"], "is_a_saddle": true, "energy_kJ_per_mol": 43.2, "changing_bonds_ang": ["Ge–O 2.83", "O–O 1.59", "O–H 1.71"]}, {"between": ["the reactants' complex", "an adduct"], "is_a_saddle": true, "energy_kJ_per_mol": 71.2, "changing_bonds_ang": ["Si–O 2.15", "O–H 1.29", "O–H 1.14"]}]}, "starts_in_the_search": 9160, "doubts": ["Some of these results are doubtful; see the notes after them."], "series": ["Si–GeH₃, with OH or GeH₃ on the centre, in which what changes is the number of GeH₃ groups on the centre", "Si(GeH₃)–GeH₃, with H or OH on the centre, in which what changes is the number of OH groups on the centre", "Si(GeH₃)–GeH₃, with OH or F on the centre, in which what changes is the number of F groups on the centre", "M(OH)₂ with two M′H₃ groups, one of which leaves, in which what changes is the elements M and M′", "Si(GeH₃)(OH)₂–GeH₃ with each etchant"], "structures_ang": {"the separate cluster": ["O -1.335 -1.035 1.150", "Si -0.541 0.064 0.185", "O -1.574 1.255 -0.349", "Ge 1.015 1.164 1.622", "Ge 0.428 -1.064 -1.697", "H -1.884 -1.717 0.731", "H -2.167 1.060 -1.092", "H 0.290 1.842 2.804", "H 2.030 0.153 2.190", "H 1.793 2.245 0.845", "H 1.190 -0.071 -2.600", "H 1.421 -2.152 -1.238", "H -0.665 -1.744 -2.552"], "the reactants' complex": ["O -0.618 0.297 1.156", "Si 0.590 -0.687 0.774", "O 2.015 0.158 0.515", "Ge 1.128 -2.268 2.506", "Ge 0.096 -1.902 -1.255", "O 0.039 2.793 0.913", "O 1.000 2.666 -0.159", "O -0.673 2.228 -2.194", "O -2.398 0.735 -0.730", "H -0.241 1.822 1.071", "H 1.845 1.071 0.185", "H -0.043 -3.249 2.761", "H 1.433 -1.583 3.862", "H 2.360 -3.142 2.164", "H -1.294 -2.588 -1.218", "H 0.094 -0.990 -2.509", "H 1.120 -3.030 -1.546", "H -1.360 1.680 -1.727", "H -1.138 3.030 -2.478", "H 0.415 2.558 -0.967", "H -1.751 0.514 0.013", "H -2.619 -0.116 -1.137"], "held point 1": ["O 1.730 -1.072 -0.472", "Si 1.568 0.417 0.225", "O 3.110 0.969 0.531", "Ge 0.559 0.345 2.398", "Ge 0.423 1.900 -1.288", "O -1.344 -1.136 -0.449", "O -0.609 -1.706 -1.584", "O -0.992 -2.982 1.379", "O -3.184 0.502 -1.347", "H 0.915 -1.405 -0.940", "H 3.693 1.133 -0.227", "H -0.973 0.496 2.319", "H 1.091 1.487 3.296", "H 0.862 -0.990 3.117", "H -0.060 1.160 -2.556", "H 1.343 3.054 -1.753", "H -0.817 2.545 -0.629", "H -0.713 -1.031 -2.278", "H -1.113 -2.254 0.688", "H -0.268 -2.671 1.942", "H -2.751 1.369 -1.364", "H -2.470 -0.128 -1.011"], "intermediate 1": ["O 0.200 -1.373 0.509", "Si -0.840 -0.155 -0.065", "O -2.349 -0.077 0.688", "Ge -0.015 1.370 -1.782", "Ge -1.900 -1.614 -1.836", "O -0.094 1.064 1.037", "O -0.283 0.816 2.483", "O 2.020 -0.806 2.473", "O 2.605 1.573 1.025", "H 0.041 -2.265 0.172", "H -2.343 0.446 1.507", "H -1.154 1.675 -2.794", "H 1.075 0.644 -2.617", "H 0.592 2.747 -1.400", "H -3.184 -1.003 -2.483", "H -2.385 -3.027 -1.363", "H -1.018 -1.955 -3.082", "H 0.499 0.249 2.690", "H 2.487 -0.062 2.038", "H 1.465 -1.172 1.745", "H 2.954 1.460 0.129", "H 1.627 1.465 0.928"], "saddle 1": ["O -1.168 -0.017 1.076", "Si 0.463 0.102 0.601", "O 0.420 1.793 0.381", "Ge 1.996 0.183 2.466", "Ge 0.774 -2.480 0.409", "O 1.033 0.921 -2.030", "O 0.886 -0.303 -1.015", "O -2.918 1.084 -0.728", "O -1.499 0.655 -3.035", "H -1.478 -0.906 1.304", "H 0.631 1.998 -0.552", "H 3.463 0.298 1.968", "H 1.786 1.391 3.421", "H 1.969 -1.081 3.365", "H 0.226 -3.194 1.696", "H 0.106 -3.290 -0.749", "H 2.267 -2.937 0.367", "H -2.995 2.029 -0.526", "H -2.311 0.725 -0.035", "H -1.749 1.334 -3.680", "H -2.048 0.847 -2.233", "H 0.147 0.845 -2.471"], "the products' complex": ["O 0.943 -0.778 0.305", "Si 0.496 0.493 -0.547", "O 0.662 0.311 -2.191", "Ge -1.813 0.966 -0.083", "Ge 1.949 2.589 1.316", "O -0.057 -3.056 -0.497", "O 1.366 1.861 -0.241", "O -0.530 -2.053 -2.986", "O 0.223 -0.685 2.863", "H -0.858 -3.216 0.023", "H 0.238 -0.504 -2.556", "H -2.093 1.148 1.433", "H -2.367 2.246 -0.764", "H -2.754 -0.183 -0.536", "H 2.543 3.942 0.903", "H 3.005 1.645 1.911", "H 0.731 2.743 2.241", "H -0.443 -2.502 -2.104", "H -0.580 -0.142 2.859", "H -1.482 -1.920 -3.107", "H 0.497 -0.720 1.898", "H 0.323 -2.185 -0.141"]}, "notes_on_the_results": {"doubts": ["The highest point of the climb is held point 1, and no saddle, so the barrier is only a rough one."]}, "run_times": ["search by a learned potential (OrbMol-v2) plus a model of solvation, 6 runs (9 to 22 atoms): 84 to 957 s each on 16 vCPUs (AMD EPYC, Intel Xeon).", "convergence of saddles, with the descents to their ends, by B3LYP-D4 in C-PCM water, in PySCF, 5 runs (22 atoms): 492 to 806 s each on 8 vCPUs (AMD EPYC).", "relaxation of the lowest candidates by B3LYP-D4 in C-PCM water, in PySCF, 3 runs (22 atoms): 420 to 495 s each on 8 vCPUs (AMD EPYC).", "vibrations by B3LYP-D4 in C-PCM water, in PySCF, 7 runs (13 to 22 atoms): 135 to 729 s each on 16 vCPUs (AMD EPYC, Intel Xeon).", "def2-TZVPD single points in PySCF, in four functionals in SMD water, and in ωB97M-V also in C-PCM and a vacuum, 13 runs (3 to 22 atoms): 18 to 844 s each on 4 vCPUs (AMD EPYC, Intel Xeon).", "relaxed scan of a bond by B3LYP-D4 in C-PCM water, in PySCF (22 atoms): 717 s on 8 vCPUs (AMD EPYC).", "relaxation of the lowest candidates by B3LYP-D4 in C-PCM water, in PySCF, 9 runs (3 to 14 atoms): 16 to 197 s each on 4 vCPUs (AMD EPYC).", "vibrations by B3LYP-D4 in C-PCM water, in PySCF, 4 runs (3 to 9 atoms): 7 to 74 s each on 4 vCPUs (AMD EPYC).", "search by a learned potential (OrbMol-v2) plus a model of solvation, 2 runs (3 to 4 atoms): 10 to 60 s each on 4 vCPUs (AMD EPYC)."]}